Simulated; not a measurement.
{"formula": "La2Bi7O14", "space_group": "P1", "property": "electric field gradients and quadrupole couplings", "method": {"name": "r²SCAN", "program": "dft", "known_error": "In our tests on 74 crystals, none a known magnet or with a U, 83 quadrupole couplings lay typically 10% from the measured ones, but small ones can be far off, and in four salts with nearly degenerate d orbitals Fe's Mössbauer splittings were mostly 1.6 to 3 times too large."}, "notes": ["The gradients are for atoms at rest. Vzz is the tensor's principal value of largest size. A coupling is the size of eQVzz/h, for the isotope's tabulated quadrupole moment Q (Stone, IAEA, INDC(NDS)-0833, 2021, and for Bi arXiv:2503.19488). A site's number counts its element's sites in the structure's order. The gradients are calculated with harder PAW data than usual, which can change the gradients at elements other than Bi by about a tenth.", "Spin–orbit coupling is left out, which can move the gradients at and beside Bi. In our tests it moved some heavy elements' by next to nothing, and Bi's in Bi₂Se₃ by over half.", "The gradients are those of the magnetic state, whose order, uneven filling of the orbitals or slight distortion can give a site a gradient or an asymmetry that the structure's symmetry forbids. Where it makes a site's atoms differ, the largest is given. An NQR line leaves out the hyperfine field of that order, which would split it.", "The remaining notes are on the crystal's structure and ground state.", "r²SCAN can choose the wrong magnetic order, or give one to a crystal that really has none."], "caution": "Some of these results are doubtful; see the notes after them.", "values": {"sites": {"La1": {"Vzz_1e21_V_per_m2": 17.9, "asymmetry": 0.87, "isotope": "139La", "quadrupole_coupling_size_MHz": 89.3, "highest_NQR_line_MHz": 17.6}, "La2": {"Vzz_1e21_V_per_m2": 15.3, "asymmetry": 0.59, "isotope": "139La", "quadrupole_coupling_size_MHz": 76.2, "highest_NQR_line_MHz": 15.7}, "Bi1": {"Vzz_1e21_V_per_m2": -37.8, "asymmetry": 0.2, "Vzz_axis": "at 30° to its shortest bond (to O)", "isotope": "209Bi", "quadrupole_coupling_size_MHz": 386, "highest_NQR_line_MHz": 64.1}, "Bi2": {"Vzz_1e21_V_per_m2": -49.0, "asymmetry": 0.35, "Vzz_axis": "at 53° to its shortest bond (to O)", "isotope": "209Bi", "quadrupole_coupling_size_MHz": 500, "highest_NQR_line_MHz": 82.5}, "Bi3": {"Vzz_1e21_V_per_m2": 19.9, "asymmetry": 0.49, "Vzz_axis": "at 86° to its shortest bond (to O)", "isotope": "209Bi", "quadrupole_coupling_size_MHz": 203, "highest_NQR_line_MHz": 33.1}, "Bi4": {"Vzz_1e21_V_per_m2": -65.4, "asymmetry": 0.2, "Vzz_axis": "at 28° to its shortest bond (to O)", "isotope": "209Bi", "quadrupole_coupling_size_MHz": 667, "highest_NQR_line_MHz": 111}, "Bi5": {"Vzz_1e21_V_per_m2": -37.3, "asymmetry": 0.23, "Vzz_axis": "at 40° to its shortest bond (to O)", "isotope": "209Bi", "quadrupole_coupling_size_MHz": 380, "highest_NQR_line_MHz": 63.1}, "Bi6": {"Vzz_1e21_V_per_m2": -67.6, "asymmetry": 0.2, "Vzz_axis": "at 23° to its shortest bond (to O)", "isotope": "209Bi", "quadrupole_coupling_size_MHz": 689, "highest_NQR_line_MHz": 115}, "Bi7": {"Vzz_1e21_V_per_m2": -66.2, "asymmetry": 0.44, "Vzz_axis": "at 32° to its shortest bond (to O)", "isotope": "209Bi", "quadrupole_coupling_size_MHz": 675, "highest_NQR_line_MHz": 111}, "O1": {"Vzz_1e21_V_per_m2": 7.34, "asymmetry": 0.16, "isotope": "17O", "quadrupole_coupling_size_MHz": 4.54, "highest_NQR_line_MHz": 1.36}, "O2": {"Vzz_1e21_V_per_m2": 6.07, "asymmetry": 0.43, "isotope": "17O", "quadrupole_coupling_size_MHz": 3.75, "highest_NQR_line_MHz": 1.09}, "O3": {"Vzz_1e21_V_per_m2": -5.4, "asymmetry": 0.93, "isotope": "17O", "quadrupole_coupling_size_MHz": 3.34, "highest_NQR_line_MHz": 0.894}, "O4": {"Vzz_1e21_V_per_m2": 6.45, "asymmetry": 0.41, "isotope": "17O", "quadrupole_coupling_size_MHz": 3.99, "highest_NQR_line_MHz": 1.16}, "O5": {"Vzz_1e21_V_per_m2": 8.89, "asymmetry": 0.29, "isotope": "17O", "quadrupole_coupling_size_MHz": 5.5, "highest_NQR_line_MHz": 1.62}, "O6": {"Vzz_1e21_V_per_m2": 5.48, "asymmetry": 0.56, "isotope": "17O", "quadrupole_coupling_size_MHz": 3.39, "highest_NQR_line_MHz": 0.964}, "O7": {"Vzz_1e21_V_per_m2": 5.79, "asymmetry": 0.95, "isotope": "17O", "quadrupole_coupling_size_MHz": 3.58, "highest_NQR_line_MHz": 0.956}, "O8": {"Vzz_1e21_V_per_m2": 6.57, "asymmetry": 0.92, "isotope": "17O", "quadrupole_coupling_size_MHz": 4.07, "highest_NQR_line_MHz": 1.09}, "O9": {"Vzz_1e21_V_per_m2": 7.57, "asymmetry": 0.16, "isotope": "17O", "quadrupole_coupling_size_MHz": 4.68, "highest_NQR_line_MHz": 1.4}, "O10": {"Vzz_1e21_V_per_m2": 7.53, "asymmetry": 0.81, "isotope": "17O", "quadrupole_coupling_size_MHz": 4.66, "highest_NQR_line_MHz": 1.27}, "O11": {"Vzz_1e21_V_per_m2": 5.81, "asymmetry": 0.61, "isotope": "17O", "quadrupole_coupling_size_MHz": 3.59, "highest_NQR_line_MHz": 1.01}, "O12": {"Vzz_1e21_V_per_m2": -2.49, "asymmetry": 1.0, "isotope": "17O", "quadrupole_coupling_size_MHz": 1.54, "highest_NQR_line_MHz": 0.407}, "O13": {"Vzz_1e21_V_per_m2": 8.14, "asymmetry": 0.19, "isotope": "17O", "quadrupole_coupling_size_MHz": 5.04, "highest_NQR_line_MHz": 1.5}, "O14": {"Vzz_1e21_V_per_m2": 7.57, "asymmetry": 0.96, "isotope": "17O", "quadrupole_coupling_size_MHz": 4.69, "highest_NQR_line_MHz": 1.25}}}, "structure": {"cell": {"a": 6.978, "b": 7.116, "c": 10.095, "alpha": 71.86, "beta": 73.38, "gamma": 61.55}, "sites": [["La", "1a", 0, 0, 0], ["La", "1a", 0.318, 0.3421, 0.0219], ["Bi", "1a", 0.1508, 0.7913, 0.6849], ["Bi", "1a", 0.3049, 0.524, 0.34], ["Bi", "1a", 0.4377, 0.0821, 0.7004], ["Bi", "1a", 0.5924, 0.8706, 0.3534], ["Bi", "1a", 0.6344, 0.7026, 0.0411], ["Bi", "1a", 0.7266, 0.3727, 0.6942], ["Bi", "1a", 0.935, 0.2373, 0.3373], ["O", "1a", 0.0113, 0.2114, 0.129], ["O", "1a", 0.0763, 0.6931, 0.91], ["O", "1a", 0.0915, 0.108, 0.7369], ["O", "1a", 0.1048, 0.4377, 0.2566], ["O", "1a", 0.2622, 0.9409, 0.3944], ["O", "1a", 0.3329, 0.6561, 0.1171], ["O", "1a", 0.3818, 0.4073, 0.7261], ["O", "1a", 0.3825, 0.0127, 0.9224], ["O", "1a", 0.5418, 0.197, 0.3612], ["O", "1a", 0.4936, 0.7638, 0.6761], ["O", "1a", 0.6279, 0.9651, 0.1244], ["O", "1a", 0.627, 0.5673, 0.2757], ["O", "1a", 0.6834, 0.3326, 0.9098], ["O", "1a", 0.7661, 0.0383, 0.6947]], "relaxed_in": "r²SCAN", "starting_structure": "a calculated one from the Alexandria database"}, "ground_state": {"method": "r²SCAN", "program": "dft", "energy_above_hull_meV_per_atom": 66, "magnetic_order": "antiferromagnetic"}, "notes_on_the_results": {"notes": ["By Löwdin's projections, Bi4's p orbital along the axis of Vzz holds 0.76 electrons, and the two across it 0.55 each on average; Bi6's p orbital along the axis of Vzz holds 0.74 electrons, and the two across it 0.54 each on average; Bi7's p orbital along the axis of Vzz holds 0.71 electrons, and the two across it 0.54 each on average. These counts move charge from anions to cations, so they compare only between sites with like neighbours, and to about 0.03 electron. In our tests such counts followed large changes of a gradient, but not always those of about 10%.", "Where the asymmetry is near 1, Vzz's sign and axis say little.", "The remaining notes are on the crystal's structure and ground state.", "The crystal's relaxation moved far from the starting structure.", "Learned potentials relaxed some other structures of this formula and put them higher, and DFT didn't calculate them, so one may still be lower.", "The ground state's band edges weren't searched for again with spin–orbit coupling, so its gap with that may be too wide.", "In r²SCAN, a gap as narrow as this crystal's is often half the real one, or less."]}, "run_times": {"this_property": ["r²SCAN single point with electric field gradients (46 atoms, 54 k-points, spin-polarised, 800 eV cutoff): 18 min on 16 vCPUs (AMD EPYC).", "r²SCAN single point (46 atoms, 54 k-points, spin-polarised): 6.2 min on 16 vCPUs (AMD EPYC).", "Together these used 6.5 vCPU-hours."]}}